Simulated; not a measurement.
{"formula": "CaNi2Si2", "space_group": "I4/mmm", "property": "surface energy and work function", "of": {"face": "(0 0 1)", "terminations": ["Si, with 2 Ni at 1.15 Å beneath it as cut", "Ca, with Si at 1.26 Å beneath it as cut"]}, "method": {"name": "r²SCAN on a slab", "program": "dft", "known_error": "In our r²SCAN tests, work functions were 0.2 eV too low on average and up to 0.7 (37 faces of 16 crystals), and five elements' mean surface energies within 21% of measurement; compounds' are untested."}, "notes": ["The slab has no spin, so any moment that Ni would take up at the face is left out.", "The surface stress is rough: in our test on one face of a metal, it went from 0.8 to 1.9 N/m with the mesh and the thickness.", "The cut breaks 25.5 Ca–Ni (3.12 Å), 25.5 Ca–Si (3.07 Å) and 6.4 Si–Si (2.53 Å) bonds per nm², for the two new faces together.", "The slab's two sides differ, so its energy and stress are their means, and any pair of numbers is in the order of the terminations.", "The slab is bare and stoichiometric. A learned potential (PET-OMat) chose its cut and starting positions, from which r²SCAN relaxed it, with its middle held. A reconstruction may have been missed, and no other thickness was tried."], "structure": {"cell": {"a": 3.96, "c": 9.65}, "sites": [["Ca", "2a", 0, 0, 0], ["Ni", "4d", 0, 0.5, 0.25], ["Si", "4e", 0, 0, 0.369]], "relaxed_in": "r²SCAN", "starting_structure": "a calculated one from the Materials Project", "slab": {"atoms": 15, "thickness_A": 14.5, "surface_cell": {"a": 3.96, "b": 3.96, "gamma": 90.0}}}, "values": {"mean_surface_energy_J_per_m2": 1.41, "work_function_eV": [4.65, 2.54], "mean_tensile_surface_stress_averaged_over_directions_N_per_m": 0.2, "outer_atoms_move_out_from_slab_middle_A": [{"Si": -0.17}, {"Ca": -0.14}]}, "ground_state": {"method": "r²SCAN", "program": "dft", "energy_above_hull_meV_per_atom": 0, "magnetic_order": "none"}, "notes_on_the_results": {"notes": ["Another cut of this face gives 1.47 J/m²."]}, "run_times": {"this_property": ["The learned potential PET-OMat, first guess at the structure, which DFT may not use (5 atoms): 14 s on 4 vCPUs (Intel Xeon).", "The learned potential PET-OMat, screening and relaxations of candidate slabs, 3 runs (at most 112 atoms): from 38 s (1 face) to 3.0 min (12 faces) on 16 vCPUs, summing to 4.3 min.", "r²SCAN relaxation in a fixed cell (30 atoms, 50 k-points, cell with vacuum, 4 steps): 4.8 min on 4 vCPUs (Intel Xeon Platinum 8488C).", "r²SCAN single point, 4 runs: from 9 s (5 atoms, 14×14×14 k-mesh) to 3.8 min (30 atoms, 98 k-points, cell with vacuum) on 4 vCPUs, summing to 5.0 min.", "r²SCAN relaxation in a fixed cell, 4 runs (cell with vacuum): from 18 s (15 atoms, 100 k-points, 4 steps) to 61 s (40 atoms, 35 k-points, 5 steps) on 16 vCPUs (AMD EPYC), summing to 2.5 min.", "r²SCAN single point, 2 runs: 39 s (5 atoms, 3,528 k-points) and 52 s (15 atoms, 196 k-points, cell with vacuum) on 4 vCPUs (AMD EPYC).", "r²SCAN single point, 4 runs: from 37 s (10 atoms, 1,260 k-points) to 79 s (40 atoms, 70 k-points, cell with vacuum) on 16 vCPUs (AMD EPYC), summing to 3.6 min.", "Together these used 3.6 vCPU-hours.", "These runs were for 5 cuts of its faces together."]}}